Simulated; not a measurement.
{"formula": "TaV4Mo5", "space_group": "P4/mmm", "property": "relaxed structure and formation energy", "method": {"name": "r²SCAN", "program": "dft", "known_error": "On alloys and other crystals with few anions or none in our tests, it missed measured formation enthalpies by 0.05 eV per atom and volumes by 1.5% on average. Its competing phases and elements may have used any of our builds. Put on one zero, their energies agreed within 0.13 meV per atom in nine of ten, but about one magnetic run in fifty ended in another state."}, "notes": ["A learned potential took the relaxation's first steps, and DFT finished it. No distortion of lower symmetry was looked for, except any that an order of spins or orbitals brings, so the crystal may be unstable against one.", "The values with spin–orbit coupling rest on a further run, with no atom moved. All the others leave it out.", "The hull is built from a list of measured and predicted phases of these elements, in the same method. Most of those were relaxed by a learned potential and then loosely by DFT, which in a few left the potential's cell as it was.", "In our tests the cohesive energies of 22 transition metals missed by 0.4 eV per atom on average, and a compound carries its elements' errors in proportion.", "The states at the Fermi level are averaged over about 0.1 eV.", "A label such as V1 counts that element's sites, in the structure's order.", "The formation energy is relative to bcc Ta, bcc V and bcc Mo.", "Our list of phases has no other structure of this formula, so none was compared."], "structure": {"cell": {"a": 3.094, "c": 15.442}, "sites": [["Ta", "1a", 0, 0, 0], ["V", "2g", 0, 0, 0.2048], ["V", "2g", 0, 0, 0.4018], ["Mo", "1d", 0.5, 0.5, 0.5], ["Mo", "2h", 0.5, 0.5, 0.1077], ["Mo", "2h", 0.5, 0.5, 0.304]], "relaxed_in": "r²SCAN", "before_relaxation": {"source": "a calculated one from the Alexandria database", "space_group": "P4/mmm", "cell": {"a": 3.109, "c": 15.529}, "sites": [["Ta", "1a", 0, 0, 0], ["V", "2g", 0, 0, 0.205], ["V", "2g", 0, 0, 0.4019], ["Mo", "1d", 0.5, 0.5, 0.5], ["Mo", "2h", 0.5, 0.5, 0.1078], ["Mo", "2h", 0.5, 0.5, 0.3041]]}}, "values": {"formation_energy_eV_per_atom": -0.124, "energy_above_hull_meV_per_atom": 26, "cohesive_energy_eV_per_atom": 5.6, "band_gap_eV": 0.0, "states_at_fermi_level_per_eV_per_atom": 0.66, "unenhanced_sommerfeld_coefficient_mJ_per_K2_per_mol_of_atoms": 1.55, "density_g_per_cm3": 9.71, "volume_Å3_per_atom": 14.78, "magnetic_order": "none", "formation_energy_with_spin_orbit_eV_per_atom": -0.125, "band_gap_with_spin_orbit_eV": 0.0, "states_at_fermi_level_with_spin_orbit_per_eV_per_atom": 0.65, "dimensions_of_bonding": 3, "is_polar": false, "nearest_neighbours_Å": {"V–Mo": 2.65, "Ta–Mo": 2.75}, "neighbours": {"Ta": "8 Mo at 2.75 Å, 4 Ta at 3.09 Å and 2 V at 3.16 Å", "V1": "8 Mo (4 at 2.65 and 4 at 2.67 Å), 5 V (1 at 3.04 and 4 at 3.09 Å) and 1 Ta at 3.16 Å", "V2": "8 Mo at 2.66 Å and 6 V (1 at 3.03, 1 at 3.04 and 4 at 3.09 Å)", "Mo1": "8 V at 2.66 Å and 6 Mo (2 at 3.03 and 4 at 3.09 Å)", "Mo2": "4 V at 2.65 Å, 4 Ta at 2.75 Å and 6 Mo (1 at 3.03, 4 at 3.09 and 1 at 3.33 Å)", "Mo3": "8 V (4 at 2.66 and 4 at 2.67 Å) and 6 Mo (2 at 3.03 and 4 at 3.09 Å)"}, "lowest_mixture_of_other_formulas": [{"formula": "V2Mo3", "space_group": "R-3m", "share_of_atoms": 0.712, "formation_energy_eV_per_atom": -0.137, "structure_is_from": "Alexandria"}, {"formula": "Ta2V3Mo", "space_group": "R-3m", "share_of_atoms": 0.231, "formation_energy_eV_per_atom": -0.18, "structure_is_from": "Alexandria"}, {"formula": "Ta2Mo3", "space_group": "I4/mmm", "share_of_atoms": 0.058, "formation_energy_eV_per_atom": -0.199, "structure_is_from": "Alexandria"}], "energy_above_that_mixture_meV_per_atom": 26}, "notes_on_the_results": {"notes": ["The relaxed crystal is itself among the listed phases, one from Alexandria.", "No lower state came from starting with parallel or opposed spins."]}, "run_times": {"relaxation_and_ground_state": ["The learned potential PET-OMat, first guess at the structure, which DFT may not use (10 atoms): 11 s on 4 vCPUs (AMD EPYC).", "r²SCAN single point, 9 runs (10 atoms): from 10 s (256 k-points, light settings) to 27 s (256 k-points, spin-polarised, light settings) on 4 vCPUs (AMD EPYC), summing to 2.6 min.", "r²SCAN single point, 2 runs (20 atoms, 128 k-points, spin-polarised, light settings): 11 to 15 s each on 16 vCPUs (AMD EPYC).", "r²SCAN relaxation, 2 runs (10 atoms): 11 s (288 k-points, 5 steps) and 12 s (576 k-points, 4 steps) on 16 vCPUs (AMD EPYC).", "r²SCAN single point with band energies (10 atoms, 324 k-points, bands at 162 k-points): 7 s on 16 vCPUs (AMD EPYC).", "r²SCAN single point with density of states (10 atoms, 162 k-points, 1,296-point k-mesh for the density of states): 20 s on 4 vCPUs (AMD EPYC).", "r²SCAN+SOC single point with density of states (10 atoms, 162 k-points, 1,296-point k-mesh for the density of states): 23 s on 16 vCPUs (AMD EPYC).", "Together these used 34 vCPU-minutes."]}}